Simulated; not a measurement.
{"formula": "InV(BF4)F2", "space_group": "P1", "property": "band gap", "method": {"name": "HSE06, without phonons or spin–orbit coupling", "program": "dft", "known_error": "In our tests on 44 magnetic insulators of 3d metals, HSE06 missed the measured gap, mostly an edge of absorption, by 0.7 eV on average, and was usually too wide."}, "notes": ["The least direct gap is taken within one spin.", "Excitations within a partly filled d shell can absorb light far below this gap.", "HSE06 with spin–orbit coupling isn't set up here for magnets.", "Spin–orbit coupling, which is left out, may change this gap.", "Coordinates of k are in the reciprocal axes of the conventional cell.", "The remaining notes are on the crystal's structure and ground state.", "r²SCAN+U+rVV10 can choose the wrong magnetic order, or give one to a crystal that really has none."], "caution": "The crystal's structure or ground state is in some doubt; see the notes after the results.", "structure": {"cell": {"a": 4.737, "b": 5.446, "c": 5.947, "alpha": 87.36, "beta": 85.99, "gamma": 66.5}, "sites": [["In", "1a", 0, 0, 0], ["V", "1a", 0.2777, 0.299, 0.4148], ["B", "1a", 0.6987, 0.6729, 0.5196], ["F", "1a", 0.0254, 0.0971, 0.358], ["F", "1a", 0.4634, 0.5836, 0.5056], ["F", "1a", 0.4974, 0.2093, 0.1134], ["F", "1a", 0.58, 0.9405, 0.5802], ["F", "1a", 0.8707, 0.6397, 0.3092], ["F", "1a", 0.9098, 0.5139, 0.6762]], "relaxed_in": "r²SCAN+U+rVV10 (U = 1 eV on V)", "starting_structure": "a calculated one from the Alexandria database"}, "values": {"band_gap_eV": 3.46, "gap_type": "indirect", "valence_top_at": "zone-boundary point k = (0.5, 0, 0)", "conduction_bottom_at": "zone-boundary point k = (0, 0.5, 0)", "least_direct_gap_eV": 3.49, "least_direct_gap_at": "zone-boundary point k = (0, 0.5, 0)", "band_gap_with_spin_orbit_eV": null, "sizes_of_the_largest_moments_within_atomic_spheres_μB": {"V": 2.19}}, "ground_state": {"method": "r²SCAN+U+rVV10", "program": "dft", "energy_above_hull_meV_per_atom": 146, "band_gap_eV": 2.42, "magnetic_order": "ferromagnetic", "kind_of_order_is_decided_in_this_method": false}, "notes_on_the_results": {"notes": ["Both edges belong to the majority spin.", "The remaining notes are on the crystal's structure and ground state.", "The magnetic order is undecided, since the lowest states are too close to rank with confidence."]}, "run_times": {"this_property": ["HSE06 single point with band energies (9 atoms, 48 k-points, bands at 4 k-points, spin-polarised): 34 s on 16 vCPUs (AMD EPYC)."]}}